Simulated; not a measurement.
{"material": "amorphous Al₆₅Ca₁₉Si₁₆ oxynitride with 38% N", "nominal_atomic_percent": {"Al": 28.92, "Ca": 8.45, "N": 21.1, "O": 34.42, "Si": 7.12}, "how_its_cells_were_made": "The learned potential PET-MAD-S 1.6 cooled 6 melts of about 100 atoms (starting temperature 3500 to 4000 K) at 76 to 88 K/ps, with its pressure corrected to DFT's, to 45% of their starting temperature, and then to 300 K in a few ps. VASP, in r²SCAN+rVV10 without spin, then relaxed each glass's atoms and volume at 0 K. Springs kept the hot anions from pairing. So fast a quench leaves more disorder than a real glass has, and the composition may really crystallise or unmix.", "cell": "Number 6 of 6. One cell's values scatter about the glass's.", "atoms_in_the_cell": {"Al": 29, "Ca": 9, "N": 21, "O": 35, "Si": 7}, "structure": {"method": "A learned potential's quench, last relaxed in r²SCAN+rVV10 by our DFT code.", "cubic_cell_side_angstrom": 10.704, "positions_angstrom": {"Al": [[8.14, 9.93, 4.71], [1.03, 2.47, 9.62], [4.54, 0.71, 1.37], [2.23, 5.71, 1.72], [3.3, 6.32, 4.78], [2.43, 8.46, 2.85], [10.38, 1.9, 3.99], [0.32, 6.6, 3.98], [9.42, 7.31, 6.72], [5.35, 4.33, 0.85], [7.94, 3.88, 2.61], [5.63, 7.77, 3.92], [1.13, 9.93, 8.84], [8.53, 1.61, 6.15], [10.14, 10.23, 6.56], [8.25, 3.92, 10.57], [6.07, 4.73, 4.93], [9.24, 4.6, 5.16], [8.52, 7.88, 2.24], [1.34, 8.36, 0.07], [1.6, 4.06, 4.0], [5.95, 10.15, 9.79], [5.58, 10.66, 4.78], [7.69, 4.45, 7.5], [1.23, 0.42, 1.0], [1.45, 8.51, 5.72], [3.39, 1.58, 9.48], [3.07, 3.11, 1.35], [7.99, 1.21, 8.84]], "Ca": [[6.98, 6.57, 10.27], [5.63, 2.13, 6.75], [10.42, 5.43, 8.87], [1.96, 3.49, 6.78], [8.63, 0.63, 1.29], [3.89, 7.03, 9.22], [7.08, 9.5, 7.37], [2.7, 0.67, 4.03], [3.61, 9.51, 7.36]], "N": [[0.15, 0.66, 2.52], [9.88, 0.33, 4.95], [9.93, 4.67, 0.46], [4.91, 2.66, 1.53], [1.77, 0.79, 9.46], [4.27, 8.47, 2.91], [7.9, 9.92, 9.84], [9.76, 6.6, 2.69], [7.14, 0.61, 5.49], [1.09, 6.62, 0.54], [8.92, 9.43, 3.1], [8.95, 7.5, 0.41], [1.25, 9.27, 4.04], [10.68, 9.52, 10.24], [2.1, 6.65, 3.33], [7.13, 4.65, 1.15], [5.02, 0.68, 3.21], [8.93, 5.56, 6.67], [2.73, 3.2, 10.24], [1.54, 3.97, 2.15], [1.07, 9.7, 7.04]], "O": [[2.89, 5.19, 8.25], [9.67, 3.17, 2.65], [2.86, 4.66, 5.07], [4.56, 0.6, 10.25], [5.03, 4.69, 9.78], [5.35, 8.81, 8.67], [6.37, 8.98, 4.93], [3.04, 7.71, 5.89], [3.88, 2.7, 8.1], [8.26, 2.19, 10.28], [1.32, 2.43, 4.6], [7.3, 2.22, 2.73], [0.25, 2.19, 0.48], [3.8, 4.99, 1.46], [0.18, 7.27, 5.66], [0.16, 4.91, 4.56], [5.13, 6.22, 4.57], [6.16, 4.52, 6.65], [4.22, 0.27, 5.85], [9.17, 0.58, 7.58], [8.02, 4.92, 9.15], [5.03, 7.36, 0.39], [7.72, 4.75, 4.16], [6.34, 0.68, 8.43], [2.75, 1.24, 1.59], [9.33, 7.81, 8.47], [7.85, 2.66, 7.5], [2.33, 8.6, 9.3], [9.37, 2.85, 5.23], [0.41, 3.42, 8.35], [5.41, 3.23, 4.29], [6.69, 7.75, 2.41], [5.69, 9.85, 0.96], [8.87, 8.91, 6.1], [2.01, 9.38, 1.35]], "Si": [[9.18, 8.78, 9.9], [5.68, 2.23, 3.02], [0.04, 3.52, 1.43], [10.49, 10.09, 3.56], [10.14, 6.34, 1.04], [5.3, 8.39, 1.57], [3.67, 4.07, 9.1]]}}, "density": {"method": "The volume that VASP's r²SCAN+rVV10 gave after the learned potential's quench.", "known_error": "It was 4% from the measured density (root mean square) in 45 oxide glasses and dense films.", "g_per_cm3": 2.97}, "thermal_conductivity": {"method": "Calculated by the harmonic theory of Allen and Feldman, in r²SCAN+rVV10 without spin, by our plane-wave PAW DFT code. That relaxed the cell's atoms again at its volume, to 0.003 eV/Å, and found its force constants by perturbation theory, at 500 eV and Γ. They were interpolated to 4×4×4 wavevectors, with the long-ranged forces of the Born charges. A mode's diffusivity sums its couplings to the others by the heat flux, and we gave that sum's delta function a Gaussian's standard deviation of 1.4 meV, which is four spacings of the lower half of the modes. The modes have Bose–Einstein statistics, and the structure is frozen at every temperature. Anharmonicity, the long free paths of sound waves, any electrons' heat and a film's interfaces are left out.", "known_error": "It usually reads low, and it failed its check on films. For about 55 bulk oxide glasses at room temperature, it gave a median 0.8 of the measured value, and 0.65 to 1.1 for eight in ten. About a quarter of those were measured as diffusivities, which we multiplied by our own heat capacities. For 19 oxide and nitride films the median was 0.8 too, but that range was 0.5 to 1.6, and it predicted the changes between one laboratory's films no better than assuming none. In–Zn and In–Ga–Zn oxides read 0.45 to 0.75, and no oxide of Hf or Zr could be checked. Other temperatures are nearly unchecked, and the cold values can be much lower still, as Si₃N₄'s was at 100 K.", "at_300_k_w_per_m_k": 1.19, "along_x_y_and_z_at_300_k_w_per_m_k": [1.17, 1.21, 1.19], "by_temperature_w_per_m_k": {"100 K": 0.485, "150 K": 0.75, "200 K": 0.946, "250 K": 1.09, "300 K": 1.19, "400 K": 1.32, "500 K": 1.4, "600 K": 1.44}}, "dielectric_response": {"method": "Perturbation theory in r²SCAN+rVV10 by our DFT code, on a shifted 2×2×2 mesh, with the ions' part from the harmonic modes at Γ. One soft mode can dominate that part in a cell.", "known_error": "These weren't themselves checked against measurements. In 356 oxide cells both constants were a median 2% above those of a method in VASP, whose static constant erred by about 25% against measured oxides. That one was 1.6 to 1.8 times too high for five of nine films with much La or Zr, and only 0.4 to 0.6 of the four highest measured constants, those of Nb₂O₅, SrTa₂O₆, LaLuO₃ and a bismuth borate.", "electronic_dielectric_constant": 3.29, "static_dielectric_constant": 9.52, "mean_born_charges_e": {"Al": 2.61, "Ca": 2.4, "N": -2.28, "O": -1.99, "Si": 2.88}}, "run_times": ["r²SCAN+rVV10 relaxation, perturbation theory with a field and Allen–Feldman sums in our DFT code (101 atoms): 420 s on 16 vCPUs (AMD EPYC)."]}